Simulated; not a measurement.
{"series": "Ions by the loss of X from Si(NMe2)2X2, in the gas", "what_changes": "the ligand X", "about": "These values are gathered from the members' own records, and the series may have further members that aren't given here. A pair of members is compared in the methods that have both. The methods disagree on it if two put it in opposite orders, each by more than any stated margin, and it's otherwise too close to tell if one is within that margin. Signs are counted likewise. A percentage is null where the mean size is within the margin. Agreement between methods doesn't show that they're right.", "quantities": [{"quantity": "the threshold at 0 K of dissociative attachment, with the electron on what is lost, in eV", "methods_and_checks": ["A threshold is the least energy that an electron has to bring for the parts at rest, with no barrier or resonance calculated, and a negative one means that the step gives out energy. Single points in PySCF, in a triple-zeta basis with diffuse functions (quadruple zeta for CCSD(T)), on ωB97X-D3(BJ) structures, with a shared spin–orbit shift and, unless the value is vertical, zero-point energy. A member may never have been made. Each ion has the lowest form that any start reached. Other isomers weren't searched for, and may lie lower. Thresholds of attachment aren't checked against measurements."], "members": [{"member": "e⁻ + SiH2(NMe2)2 → SiH(NMe2)2 + H⁻ (X = H)", "ωB97M-V": 3.19, "PBE0-D3(BJ)": 3.12, "r²SCAN-D4": 3.01, "B2GP-PLYP-D3(BJ)": 3.33, "CCSD(T)": 3.2}, {"member": "e⁻ + SiMe2(NMe2)2 → SiMe(NMe2)2 + CH3⁻ (X = Me)", "ωB97M-V": 3.96, "PBE0-D3(BJ)": 3.84, "r²SCAN-D4": 3.7, "B2GP-PLYP-D3(BJ)": 3.88, "CCSD(T)": 3.86}, {"member": "e⁻ + SiCl2(NMe2)2 → SiCl(NMe2)2 + Cl⁻ (X = Cl)", "ωB97M-V": 1.44, "PBE0-D3(BJ)": 1.29, "r²SCAN-D4": 1.2, "B2GP-PLYP-D3(BJ)": 1.36, "CCSD(T)": 1.41}], "agreement": {"margin": 0.05, "all methods": {"on_each_member's_sign": {"agree": 3, "disagree": 0}, "on_each_pair's_order": {"agree": 3, "disagree": 0}}, "PBE0-D3(BJ) against ωB97M-V": {"on_each_member's_sign": {"agree": 3, "disagree": 0}, "on_each_pair's_order": {"agree": 3, "disagree": 0}, "mean_difference": -0.113, "mean_absolute_difference_as_percent_of_the_mean_size": 4.0, "mean_absolute_difference_in_changes_between_members_as_percent_of_their_mean_size": 3.2}, "r²SCAN-D4 against ωB97M-V": {"on_each_member's_sign": {"agree": 3, "disagree": 0}, "on_each_pair's_order": {"agree": 3, "disagree": 0}, "mean_difference": -0.227, "mean_absolute_difference_as_percent_of_the_mean_size": 7.9, "mean_absolute_difference_in_changes_between_members_as_percent_of_their_mean_size": 3.2}, "B2GP-PLYP-D3(BJ) against ωB97M-V": {"on_each_member's_sign": {"agree": 3, "disagree": 0}, "on_each_pair's_order": {"agree": 3, "disagree": 0}, "mean_difference": -0.00667, "mean_absolute_difference_as_percent_of_the_mean_size": 3.5, "mean_absolute_difference_in_changes_between_members_as_percent_of_their_mean_size": 8.7}, "CCSD(T) against ωB97M-V": {"on_each_member's_sign": {"agree": 3, "disagree": 0}, "on_each_pair's_order": {"agree": 3, "disagree": 0}, "mean_difference": -0.04, "mean_absolute_difference_as_percent_of_the_mean_size": 1.6, "mean_absolute_difference_in_changes_between_members_as_percent_of_their_mean_size": 4.4}}}, {"quantity": "the threshold at 0 K of dissociative ionisation, in eV", "methods_and_checks": ["A threshold is the least energy that an electron has to bring for the parts at rest, with no barrier or resonance calculated, and a negative one means that the step gives out energy. Single points in PySCF, in a triple-zeta basis with diffuse functions (quadruple zeta for CCSD(T)), on ωB97X-D3(BJ) structures, with a shared spin–orbit shift and, unless the value is vertical, zero-point energy. A member may never have been made. Each ion has the lowest form that any start reached. Other isomers weren't searched for, and may lie lower. The check that follows covers only the members that are marked as within it. On 16 measured thresholds of dissociative ionisation (of halomethanes, three hydrides and three carbonyls), ωB97M-V is off by a mean of 0.25 eV (2.1%), which passes the limit of 3% that was set beforehand, as do its trends."], "members": [{"member": "e⁻ + SiH2(NMe2)2 → SiH(NMe2)2⁺ + H + 2 e⁻ (X = H)", "ωB97M-V": 9.28, "PBE0-D3(BJ)": 9.22, "r²SCAN-D4": 9.23, "B2GP-PLYP-D3(BJ)": 9.17, "CCSD(T)": 9.3}, {"member": "e⁻ + SiMe2(NMe2)2 → SiMe(NMe2)2⁺ + CH3 + 2 e⁻ (X = Me)", "ωB97M-V": 9.02, "PBE0-D3(BJ)": 8.96, "r²SCAN-D4": 8.8, "B2GP-PLYP-D3(BJ)": 8.88, "CCSD(T)": 9.0}, {"member": "e⁻ + SiCl2(NMe2)2 → SiCl(NMe2)2⁺ + Cl + 2 e⁻ (X = Cl)", "ωB97M-V": 10.7, "PBE0-D3(BJ)": 10.68, "r²SCAN-D4": 10.67, "B2GP-PLYP-D3(BJ)": 10.58, "CCSD(T)": 10.66}], "agreement": {"margin": 0.05, "all methods": {"on_each_member's_sign": {"agree": 3, "disagree": 0}, "on_each_pair's_order": {"agree": 3, "disagree": 0}}, "PBE0-D3(BJ) against ωB97M-V": {"on_each_member's_sign": {"agree": 3, "disagree": 0}, "on_each_pair's_order": {"agree": 3, "disagree": 0}, "mean_difference": -0.0467, "mean_absolute_difference_as_percent_of_the_mean_size": 0.5, "mean_absolute_difference_in_changes_between_members_as_percent_of_their_mean_size": 2.4}, "r²SCAN-D4 against ωB97M-V": {"on_each_member's_sign": {"agree": 3, "disagree": 0}, "on_each_pair's_order": {"agree": 3, "disagree": 0}, "mean_difference": -0.1, "mean_absolute_difference_as_percent_of_the_mean_size": 1.0, "mean_absolute_difference_in_changes_between_members_as_percent_of_their_mean_size": 11.3}, "B2GP-PLYP-D3(BJ) against ωB97M-V": {"on_each_member's_sign": {"agree": 3, "disagree": 0}, "on_each_pair's_order": {"agree": 3, "disagree": 0}, "mean_difference": -0.123, "mean_absolute_difference_as_percent_of_the_mean_size": 1.3, "mean_absolute_difference_in_changes_between_members_as_percent_of_their_mean_size": 1.8}, "CCSD(T) against ωB97M-V": {"on_each_member's_sign": {"agree": 3, "disagree": 0}, "on_each_pair's_order": {"agree": 3, "disagree": 0}, "mean_difference": -0.0133, "mean_absolute_difference_as_percent_of_the_mean_size": 0.3, "mean_absolute_difference_in_changes_between_members_as_percent_of_their_mean_size": 3.6}}}, {"quantity": "the threshold at 0 K of dissociative attachment, with the electron on what remains, in eV", "methods_and_checks": ["A threshold is the least energy that an electron has to bring for the parts at rest, with no barrier or resonance calculated, and a negative one means that the step gives out energy. Single points in PySCF, in a triple-zeta basis with diffuse functions (quadruple zeta for CCSD(T)), on ωB97X-D3(BJ) structures, with a shared spin–orbit shift and, unless the value is vertical, zero-point energy. A member may never have been made. Each ion has the lowest form that any start reached. Other isomers weren't searched for, and may lie lower. Thresholds of attachment aren't checked against measurements."], "members": [{"member": "e⁻ + SiH2(NMe2)2 → SiH(NMe2)2⁻ + H (X = H)", "ωB97M-V": 2.83, "PBE0-D3(BJ)": 2.78, "r²SCAN-D4": 2.82, "B2GP-PLYP-D3(BJ)": 2.91, "CCSD(T)": 2.86}, {"member": "e⁻ + SiMe2(NMe2)2 → SiMe(NMe2)2⁻ + CH3 (X = Me)", "ωB97M-V": 2.99, "PBE0-D3(BJ)": 2.98, "r²SCAN-D4": 2.8, "B2GP-PLYP-D3(BJ)": 2.99, "CCSD(T)": 2.93}, {"member": "e⁻ + SiCl2(NMe2)2 → SiCl(NMe2)2⁻ + Cl (X = Cl)", "ωB97M-V": 3.28, "PBE0-D3(BJ)": 3.33, "r²SCAN-D4": 3.33, "B2GP-PLYP-D3(BJ)": 3.33, "CCSD(T)": 3.27}], "agreement": {"margin": 0.05, "all methods": {"on_each_member's_sign": {"agree": 3, "disagree": 0}, "on_each_pair's_order": {"agree": 2, "disagree": 0, "too_close_to_tell": 1}}, "PBE0-D3(BJ) against ωB97M-V": {"on_each_member's_sign": {"agree": 3, "disagree": 0}, "on_each_pair's_order": {"agree": 3, "disagree": 0}, "mean_difference": -0.00333, "mean_absolute_difference_as_percent_of_the_mean_size": 1.2, "mean_absolute_difference_in_changes_between_members_as_percent_of_their_mean_size": 22.2}, "r²SCAN-D4 against ωB97M-V": {"on_each_member's_sign": {"agree": 3, "disagree": 0}, "on_each_pair's_order": {"agree": 2, "disagree": 0, "too_close_to_tell": 1}, "mean_difference": -0.05, "mean_absolute_difference_as_percent_of_the_mean_size": 2.7, "mean_absolute_difference_in_changes_between_members_as_percent_of_their_mean_size": 53.3}, "B2GP-PLYP-D3(BJ) against ωB97M-V": {"on_each_member's_sign": {"agree": 3, "disagree": 0}, "on_each_pair's_order": {"agree": 3, "disagree": 0}, "mean_difference": 0.0433, "mean_absolute_difference_as_percent_of_the_mean_size": 1.4, "mean_absolute_difference_in_changes_between_members_as_percent_of_their_mean_size": 17.8}, "CCSD(T) against ωB97M-V": {"on_each_member's_sign": {"agree": 3, "disagree": 0}, "on_each_pair's_order": {"agree": 3, "disagree": 0}, "mean_difference": -0.0133, "mean_absolute_difference_as_percent_of_the_mean_size": 1.1, "mean_absolute_difference_in_changes_between_members_as_percent_of_their_mean_size": 20.0}}}]}